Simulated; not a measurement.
{"formula": "La8CoRuPd2", "space_group": "P2/m", "property": "Bader charges", "method": {"name": "r²SCAN, with Bader's analysis of the density", "program": "our DFT code", "known_error": "In our tests on over 100 crystals, our DFT code's and VASP's mean charges of an element differed by 0.01 e in the median, and by about 0.3 e at most, in perchlorates, where our DFT code's match a calculation with all the electrons."}, "notes": ["Sites are numbered by element in the order of the structure's list, and are given only where an element's atoms differ by 0.05 e or more.", "A Bader charge is not an oxidation state: in a salt it's usually smaller, and in an alloy it also counts how the atoms share the space.", "Our own script averages the atoms' charges, and gives any maximum of the density on a bond between two like atoms of a non-metal or metalloid to those atoms.", "Electrons between the atoms, as in an electride, count as an atom's unless the density has a maximum there.", "The remaining notes are on the crystal's structure and ground state.", "r²SCAN puts the magnetic metals Cr, Fe and Co too low in energy beside many of their compounds, so one that has been made can seem unstable, most of all where that element is among its competing phases."], "caution": "The crystal's structure or ground state is in some doubt; see the notes after the results.", "values": {"mean_charges_e": {"La": 0.93, "Co": -1.79, "Ru": -2.03, "Pd": -1.82}, "charges_of_unlike_sites_e": {"La1": 0.89, "La2": 1.0, "La3": 0.92}, "mean_basin_volumes_Å3": {"La": 32.1, "Co": 28.3, "Ru": 34.4, "Pd": 36.4}}, "structure": {"cell": {"a": 6.69, "b": 8.568, "c": 6.857, "beta": 92.91}, "sites": [["La", "2m", 0.3171, 0, 0.2353], ["La", "2n", 0.3386, 0.5, 0.2545], ["La", "4o", 0.1647, 0.2514, 0.7814], ["Co", "1a", 0, 0, 0], ["Ru", "1b", 0, 0.5, 0], ["Pd", "2l", 0.5, 0.2428, 0.5]], "relaxed_in": "r²SCAN", "starting_structure": "a calculated one from the Alexandria database"}, "ground_state": {"method": "r²SCAN", "program": "our DFT code", "energy_above_hull_meV_per_atom": 93, "magnetic_order": "none"}, "notes_on_the_results": {"notes": ["The remaining notes are on the crystal's structure and ground state.", "Started from a learned potential's guess instead, DFT relaxes the crystal into another form, with space group P2/m and 31.44 Å³ per atom, which is 6 meV per atom lower, and which the energy above the hull doesn't count."]}, "run_times": {"this_property": ["Our DFT code, r²SCAN single point with Bader charges (12 atoms, 240 k-points): 26 s on 16 vCPUs (AMD EPYC)."]}}